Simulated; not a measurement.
{"formula": "PbAt2", "space_group": "R-3m", "property": "Bader charges", "method": {"name": "r²SCAN+rVV10, with Bader's analysis of the density", "program": "our DFT code", "known_error": "In our tests on over 100 crystals, our DFT code's and VASP's mean charges of an element differed by 0.01 e in the median, and by about 0.3 e at most, in perchlorates, where our DFT code's match a calculation with all the electrons."}, "notes": ["A Bader charge is not an oxidation state: in a salt it's usually smaller, and in an alloy it also counts how the atoms share the space.", "Our own script averages the atoms' charges, and gives any maximum of the density on a bond between two like atoms of a non-metal or metalloid to those atoms.", "The values leave out spin–orbit coupling.", "The remaining notes are on the crystal's structure and ground state.", "Nearly all the compounds of At from which the hull is built are copies of like elements' compounds, so a missing competing phase is likelier than usual.", "Spin–orbit coupling, left out unless a result names it, is strong in At. In our r²SCAN tests it raised four astatides' formation energies by 0.2 eV per At atom, lowered KAtF₄'s by as much, and narrowed the astatides' gaps by up to 0.9 eV.", "The ground state's two gaps alone don't show whether spin–orbit coupling has inverted the bands.", "Without spin–orbit coupling, the gap in r²SCAN+rVV10 of a compound of Pb, Bi or Po can be far wider than the real one, as it is in PbTe and Bi₂Te₃.", "With spin–orbit coupling a gap in r²SCAN+rVV10 is usually too narrow, unless the bands are inverted, so it needn't be nearer the real one than the gap without."], "values": {"mean_charges_e": {"Pb": 0.86, "At": -0.43}, "mean_basin_volumes_Å3": {"Pb": 28.0, "At": 52.8}}, "structure": {"cell": {"a": 4.606, "c": 21.919}, "sites": [["Pb", "3a", 0, 0, 0], ["At", "6c", 0, 0, 0.2433]], "relaxed_in": "r²SCAN+rVV10", "starting_structure": "a guess, made by putting other elements into another crystal's structure, with its cell estimated from like compounds, by learned potentials and a fit to DFT's volumes"}, "ground_state": {"method": "r²SCAN+rVV10", "program": "our DFT code", "energy_above_hull_meV_per_atom": 0, "magnetic_order": "none"}, "run_times": {"this_property": ["Our DFT code, r²SCAN+rVV10 single point with Bader charges (3 atoms, 256 k-points): 15 s on 4 vCPUs (Intel Xeon)."]}}